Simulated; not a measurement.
{"formula": "La3Mg4Ge4", "space_group": "Immm", "property": "a calculation that gave no result", "of": {"calculation": "magnetocrystalline anisotropy", "settings": {"functional": "r2SCAN", "self-consistent": false}}, "method": {"name": "magnetocrystalline anisotropy, for the crystal as relaxed in r²SCAN", "program": "dft"}, "caution": "The crystal's structure or ground state is in some doubt; see the notes after the results.", "structure": {"cell": {"a": 4.301, "b": 8.298, "c": 14.761}, "sites": [["La", "2a", 0, 0, 0], ["La", "4j", 0.5, 0, 0.3955], ["Mg", "8l", 0, 0.3125, 0.324], ["Ge", "4h", 0, 0.2254, 0.5], ["Ge", "4i", 0, 0, 0.2318]], "relaxed_in": "r²SCAN", "starting_structure": "a calculated one from the Alexandria database"}, "ground_state": {"method": "r²SCAN", "program": "dft", "energy_above_hull_meV_per_atom": 34, "magnetic_order": "ferromagnetic", "kind_of_order_is_decided_in_this_method": false}, "notes_on_the_results": {"notes": ["The anisotropy is not settled, since the spins' response to spin–orbit coupling could not be solved.", "The remaining notes are on the crystal's structure and ground state.", "The magnetic order is undecided, since a rougher run with opposed spins, which are slight within the atomic spheres, ended near or below parallel spins and wasn't followed up. DFT often gives a metal weak moments that the real one lacks, so this one's may not be real."]}, "run_times": {"this_calculation": ["r²SCAN single point with force-theorem magnetic anisotropy, stopped by an error (11 atoms, 225 k-points, spin-polarised): 67 s on 16 vCPUs (AMD EPYC)."]}}